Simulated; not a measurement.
{"formula": "Pd12Pt5Ag", "space_group": "C2/m", "property": "Bader charges", "method": {"name": "r²SCAN, with Bader's analysis of the density", "program": "our DFT code", "known_error": "In our tests on over 100 crystals, our DFT code's and VASP's mean charges of an element differed by 0.01 e in the median, and by about 0.3 e at most, in perchlorates, where our DFT code's match a calculation with all the electrons."}, "notes": ["Sites are numbered by element in the order of the structure's list, and are given only where an element's atoms differ by 0.05 e or more.", "A Bader charge is not an oxidation state: in a salt it's usually smaller, and in an alloy it also counts how the atoms share the space.", "Our own script averages the atoms' charges, and gives any maximum of the density on a bond between two like atoms of a non-metal or metalloid to those atoms.", "Electrons between the atoms, as in an electride, count as an atom's unless the density has a maximum there.", "The values leave out spin–orbit coupling.", "The remaining notes are on the crystal's structure and ground state.", "The magnetic orders were compared without spin–orbit coupling, which is strong on Pt, and can change which is lowest."], "caution": "The crystal's structure or ground state is in some doubt; see the notes after the results.", "values": {"mean_charges_e": {"Pd": 0.06, "Pt": -0.18, "Ag": 0.18}, "charges_of_unlike_sites_e": {"Pd1": 0.03, "Pd2": 0.06, "Pd3": 0.08, "Pd4": 0.06}, "mean_basin_volumes_Å3": {"Pd": 14.5, "Pt": 16.7, "Ag": 14.4}}, "structure": {"cell": {"a": 14.455, "b": 8.32, "c": 4.813, "beta": 109.65}, "sites": [["Pd", "4g", 0, 0.3329, 0], ["Pd", "4h", 0, 0.1648, 0.5], ["Pd", "8j", 0.1663, 0.167, 0.9987], ["Pd", "8j", 0.1672, 0.3338, 0.503], ["Pt", "2a", 0, 0, 0], ["Pt", "4i", 0.1653, 0, 0.4951], ["Pt", "4i", 0.3314, 0, 0.9901], ["Ag", "2d", 0, 0.5, 0.5]], "relaxed_in": "r²SCAN", "starting_structure": "a calculated one from the Alexandria database"}, "ground_state": {"method": "r²SCAN", "program": "our DFT code", "energy_above_hull_meV_per_atom": 15, "magnetic_order": "ferromagnetic"}, "notes_on_the_results": {"notes": ["The remaining notes are on the crystal's structure and ground state.", "DFT often gives a metal weak moments that the real one lacks, so this one's may not be real.", "Spin–orbit coupling takes the ground state's density of states at the Fermi level from 1.26 to 1.58 per eV per atom. So large a change may come from a sharp peak, and is then unreliable.", "Spin–orbit coupling takes the ground state's largest spin moment from 0.45 to 0.15 μB."]}, "run_times": {"this_property": ["Our DFT code, r²SCAN single point with Bader charges (18 atoms, 768 k-points, spin-polarised): 4.6 min on 16 vCPUs (Intel Xeon)."]}}